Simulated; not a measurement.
{"material": "amorphous Al₄₉Si₂₈Hf₂₃ oxide", "nominal_atomic_percent": {"Al": 17.79, "Hf": 8.35, "O": 63.7, "Si": 10.16}, "how_its_cells_were_made": "The learned potential PET-MAD-S 1.6 cooled 6 melts of about 101 atoms (starting temperature 3900 to 4500 K) at 86 to 98 K/ps, with its pressure corrected to DFT's, to 45% of their starting temperature, and then to 300 K in a few ps. VASP, in r²SCAN+rVV10 without spin, then relaxed each glass's atoms and volume at 0 K. Springs kept the hot anions from pairing. So fast a quench leaves more disorder than a real glass has, and the composition may really crystallise or unmix.", "cell": "Number 2 of 6. One cell's values scatter about the glass's.", "atoms_in_the_cell": {"Al": 18, "Hf": 9, "O": 65, "Si": 10}, "structure": {"method": "A learned potential's quench, last relaxed in r²SCAN+rVV10 by our DFT code.", "cubic_cell_side_angstrom": 10.829, "positions_angstrom": {"Al": [[0.21, 9.35, 1.33], [6.74, 2.05, 3.94], [2.59, 6.36, 10.7], [0.18, 9.99, 6.63], [1.45, 1.39, 10.71], [3.13, 5.51, 2.98], [9.74, 3.48, 9.63], [7.83, 6.66, 1.68], [6.36, 4.02, 8.91], [7.54, 0.09, 5.74], [6.67, 7.16, 9.61], [9.45, 3.78, 4.4], [8.4, 2.92, 7.37], [8.24, 8.38, 7.12], [2.81, 4.77, 6.13], [10.59, 4.57, 7.15], [2.99, 10.77, 3.54], [3.91, 1.3, 8.45]], "Hf": [[10.64, 5.83, 1.75], [6.71, 9.77, 0.37], [1.27, 1.84, 7.36], [1.41, 9.36, 9.49], [10.27, 0.9, 3.92], [1.94, 2.91, 3.26], [10.02, 6.92, 9.6], [8.6, 8.93, 3.43], [3.5, 8.24, 5.62]], "O": [[9.68, 5.01, 3.24], [10.61, 6.23, 6.48], [5.62, 8.68, 9.56], [9.74, 9.11, 7.28], [8.46, 2.29, 4.28], [0.21, 2.92, 4.18], [3.37, 10.03, 5.01], [9.41, 7.48, 2.35], [6.44, 0.46, 4.5], [2.28, 1.88, 9.28], [7.19, 5.04, 2.0], [3.82, 2.35, 0.59], [6.76, 5.53, 5.23], [0.94, 10.65, 8.12], [1.48, 0.85, 3.54], [7.04, 7.41, 3.19], [7.95, 7.9, 5.43], [10.52, 1.88, 10.38], [1.09, 7.94, 2.0], [3.98, 8.47, 7.5], [6.74, 3.7, 7.15], [1.24, 2.41, 1.35], [3.12, 1.59, 6.91], [3.31, 6.79, 1.45], [10.53, 8.76, 10.54], [4.48, 4.78, 6.51], [9.63, 1.65, 2.11], [4.74, 3.01, 8.98], [6.94, 7.68, 0.48], [1.19, 8.64, 5.98], [9.22, 4.01, 6.13], [1.59, 4.83, 2.32], [2.82, 4.34, 4.41], [3.8, 1.43, 2.94], [5.68, 4.01, 0.15], [7.09, 9.77, 7.11], [3.16, 4.79, 10.29], [1.43, 3.9, 6.86], [9.05, 6.24, 0.32], [3.38, 10.32, 9.25], [8.14, 7.47, 8.65], [0.24, 0.76, 5.9], [3.18, 9.47, 2.36], [6.08, 2.49, 2.19], [5.78, 3.22, 4.73], [0.85, 6.29, 10.75], [1.3, 10.53, 0.39], [7.73, 9.9, 1.99], [6.05, 5.7, 9.08], [0.88, 7.65, 8.39], [3.03, 7.95, 9.9], [2.91, 7.15, 3.8], [5.31, 0.21, 0.98], [10.32, 9.96, 2.8], [2.38, 6.48, 6.43], [10.2, 2.75, 7.97], [7.68, 10.62, 9.68], [4.53, 4.62, 2.43], [10.18, 5.04, 8.83], [8.98, 10.38, 4.88], [10.02, 3.99, 0.62], [5.3, 7.7, 5.13], [8.01, 3.3, 9.17], [5.53, 0.65, 8.38], [7.88, 1.19, 7.19]], "Si": [[4.77, 1.54, 1.65], [5.87, 4.31, 5.89], [6.7, 7.05, 4.74], [7.02, 0.17, 8.25], [0.96, 7.23, 6.79], [4.11, 8.88, 9.02], [2.66, 7.98, 2.39], [10.42, 2.51, 1.08], [5.91, 4.19, 1.77], [4.18, 3.6, 10.39]]}}, "density": {"method": "The volume that VASP's r²SCAN+rVV10 gave after the learned potential's quench.", "known_error": "It was 4% from the measured density (root mean square) in 45 oxide glasses and dense films.", "g_per_cm3": 4.46}, "thermal_conductivity": {"method": "Calculated by the harmonic theory of Allen and Feldman, in r²SCAN+rVV10 without spin, by our plane-wave PAW DFT code. That relaxed the cell's atoms again at its volume, to 0.003 eV/Å, and found its force constants by perturbation theory, at 500 eV and Γ. They were interpolated to 4×4×4 wavevectors, with the long-ranged forces of the Born charges. A mode's diffusivity sums its couplings to the others by the heat flux, and we gave that sum's delta function a Gaussian's standard deviation of 1.4 meV, which is four spacings of the lower half of the modes. The modes have Bose–Einstein statistics, and the structure is frozen at every temperature. Anharmonicity, the long free paths of sound waves, any electrons' heat and a film's interfaces are left out.", "known_error": "It usually reads low, and it failed its check on films. For about 55 bulk oxide glasses at room temperature, it gave a median 0.8 of the measured value, and 0.65 to 1.1 for eight in ten. About a quarter of those were measured as diffusivities, which we multiplied by our own heat capacities. For 19 oxide and nitride films the median was 0.8 too, but that range was 0.5 to 1.6, and it predicted the changes between one laboratory's films no better than assuming none. In–Zn and In–Ga–Zn oxides read 0.45 to 0.75, and no oxide of Hf or Zr could be checked. Other temperatures are nearly unchecked, and the cold values can be much lower still, as Si₃N₄'s was at 100 K.", "at_300_k_w_per_m_k": 0.826, "along_x_y_and_z_at_300_k_w_per_m_k": [0.755, 0.893, 0.831], "by_temperature_w_per_m_k": {"100 K": 0.38, "150 K": 0.546, "200 K": 0.669, "250 K": 0.759, "300 K": 0.826, "400 K": 0.914, "500 K": 0.967, "600 K": 1.0}}, "dielectric_response": {"method": "Perturbation theory in r²SCAN+rVV10 by our DFT code, on a shifted 2×2×2 mesh, with the ions' part from the harmonic modes at Γ. One soft mode can dominate that part in a cell.", "known_error": "These weren't themselves checked against measurements. In 356 oxide cells both constants were a median 2% above those of a method in VASP, whose static constant erred by about 25% against measured oxides. That one was 1.6 to 1.8 times too high for five of nine films with much La or Zr, and only 0.4 to 0.6 of the four highest measured constants, those of Nb₂O₅, SrTa₂O₆, LaLuO₃ and a bismuth borate.", "electronic_dielectric_constant": 2.94, "static_dielectric_constant": 8.34, "mean_born_charges_e": {"Al": 2.83, "Hf": 4.51, "O": -1.91, "Si": 3.24}}, "run_times": ["r²SCAN+rVV10 relaxation, perturbation theory with a field and Allen–Feldman sums in our DFT code (102 atoms): 504 s on 16 vCPUs (AMD EPYC)."]}